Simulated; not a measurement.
{"formula": "Ba5Au2N2", "space_group": "C2/m", "property": "relaxed structure and formation energy", "method": {"name": "r²SCAN+rVV10", "program": "our DFT code"}, "notes": ["A learned potential took the relaxation's first steps, and DFT finished it. No distortion of lower symmetry was looked for, except any that an order of spins or orbitals brings, so the crystal may be unstable against one.", "The values with spin–orbit coupling rest on a further run, with no atom moved. All the others leave it out. In our tests on six compounds, our DFT code and VASP differed by 0.01 eV per atom on average in the coupling's effect on the formation energy.", "The hull is built from a list of measured and predicted phases of these elements, in the same method. Most of those were relaxed by a learned potential and then loosely by DFT, which in a few left the potential's cell as it was.", "In our tests the cohesive energies of 22 transition metals missed by 0.4 eV per atom on average, and a compound carries its elements' errors in proportion.", "The states at the Fermi level are averaged over about 0.1 eV.", "A label such as Ba1 counts that element's sites, in the structure's order.", "The formation energy is relative to bcc Ba, fcc Au and N₂ molecules.", "Our list of phases has no other structure of this formula, so none was compared."], "values": {"formation_energy_eV_per_atom": -0.654, "energy_above_hull_meV_per_atom": 60, "cohesive_energy_eV_per_atom": 3.8, "band_gap_eV": 0.0, "states_at_fermi_level_per_eV_per_atom": 0.28, "unenhanced_sommerfeld_coefficient_mJ_per_K2_per_mol_of_atoms": 0.65, "density_g_per_cm3": 6.1, "volume_Å3_per_atom": 33.55, "magnetic_order": "none", "formation_energy_with_spin_orbit_eV_per_atom": -0.644, "band_gap_with_spin_orbit_eV": 0.0, "states_at_fermi_level_with_spin_orbit_per_eV_per_atom": 0.29, "dimensions_of_bonding": 3, "is_polar": false, "nearest_neighbours_Å": {"Ba–N": 2.42, "Au–Au": 2.81}, "neighbours": {"Ba1": "2 N at 2.85 Å (180° apart) and 4 Au at 3.40 Å", "Ba2": "1 N at 2.42 Å and 4 Au (2 at 3.44 and 2 at 3.48 Å)", "Ba3": "3 N (2 at 2.66 and 1 at 2.77 Å) and 1 Au at 3.45 Å [BaN₃, with angles of 96 and 120°]", "Au": "1 Au at 2.81 Å and 7 Ba at 3.40 to 3.48 Å", "N": "5 Ba at 2.42 to 2.85 Å [NBa₅ trigonal bipyramid]"}, "shortest_distances_of_other_pairs_Å": {"Ba–Ba": 3.64}, "lowest_mixture_of_other_formulas": [{"formula": "Ba12N7", "space_group": "P2/m", "share_of_atoms": 0.497, "formation_energy_eV_per_atom": -0.672, "structure_is_from": "our own calculations"}, {"formula": "BaAu", "space_group": "Pnma", "share_of_atoms": 0.444, "formation_energy_eV_per_atom": -0.756, "structure_is_from": "the Materials Project"}, {"formula": "BaN2", "space_group": "C2/c", "share_of_atoms": 0.059, "formation_energy_eV_per_atom": -0.758, "structure_is_from": "the Materials Project"}], "energy_above_that_mixture_meV_per_atom": 60}, "structure": {"cell": {"a": 17.166, "b": 4.614, "c": 7.659, "beta": 95.3}, "sites": [["Ba", "2a", 0, 0, 0], ["Ba", "4i", 0.1218, 0, 0.6035], ["Ba", "4i", 0.3193, 0, 0.9144], ["Au", "4i", 0.479, 0, 0.6729], ["N", "4i", 0.1582, 0, 0.9158]], "relaxed_in": "r²SCAN+rVV10", "before_relaxation": {"source": "a calculated one from the Alexandria database", "space_group": "C2/m", "cell": {"a": 17.436, "b": 4.75, "c": 7.8, "beta": 95.36}, "sites": [["Ba", "2a", 0, 0, 0], ["Ba", "4i", 0.1214, 0, 0.6013], ["Ba", "4i", 0.3198, 0, 0.9209], ["Au", "4i", 0.4792, 0, 0.6736], ["N", "4i", 0.1595, 0, 0.9151]]}}, "notes_on_the_results": {"notes": ["Through its 2 N, Ba1 shares corners with 8 Ba (Ba–N–Ba 89 to 167°). Through its 1 N, Ba2 shares corners with 4 Ba (Ba–N–Ba 93 to 120°). Through its 3 N, Ba3 shares edges with 2 Ba, and corners with 8 Ba (Ba–N–Ba 89 to 167°). That count leaves out Au.", "The relaxation ended with a net 0.26 μB in its cell of 9 atoms, which counts as only a trace, so the final run had no spin.", "It has no gap, as the valence and conduction bands overlap, by at least 0.66 eV.", "With spin–orbit coupling it has no gap, as the valence and conduction bands overlap by at least 0.60 eV. Without it there is none, as they overlap by at least 0.66 eV. The two overlaps come from different k-points, so a change in them needn't all be the coupling's."], "on_the_method": {"known_error": "On compounds with a large volume per atom in our tests, it missed measured formation enthalpies by 0.06 eV per atom and volumes by 1.7% on average. Its competing phases and elements may have used any of our builds. Put on one zero, their energies agreed within 0.13 meV per atom in nine of ten, but about one magnetic run in fifty ended in another state."}}, "run_times": {"relaxation_and_ground_state": ["The learned potential PET-MAD, first guess at the structure, which DFT may not use (9 atoms): 14 s on 4 vCPUs (AMD EPYC).", "Our DFT code, r²SCAN+rVV10 single point, 2 runs (9 atoms): 15 s (120 k-points, light settings) and 33 s (36 k-points, spin-polarised) on 4 vCPUs (AMD EPYC).", "Our DFT code, r²SCAN+rVV10 single point, 2 runs (9 atoms): 13 s (360 k-points) and 13 s (120 k-points, spin-polarised, light settings) on 16 vCPUs (AMD EPYC).", "Our DFT code, r²SCAN+rVV10 relaxation, 2 runs (9 atoms, 144 k-points, spin-polarised, 6 steps): 31 to 37 s each on 16 vCPUs (AMD EPYC).", "Our DFT code, r²SCAN+rVV10 single point with band energies, 3 runs (9 atoms, 162 k-points): from 6 s (bands at 38 k-points) to 16 s (bands at 225 k-points) on 16 vCPUs (AMD EPYC), summing to 32 s.", "Our DFT code, r²SCAN+rVV10 single point with density of states (9 atoms, 80 k-points, 640-point k-mesh for the density of states): 14 s on 16 vCPUs (AMD EPYC).", "Our DFT code, r²SCAN+rVV10+SOC single point with density of states (9 atoms, 80 k-points, 640-point k-mesh for the density of states): 38 s on 16 vCPUs (AMD EPYC).", "Our DFT code, r²SCAN+rVV10+SOC single point with band energies (9 atoms, 80 k-points, bands at 13 k-points): 21 s on 16 vCPUs (AMD EPYC).", "Together these used 57 vCPU-minutes."]}}